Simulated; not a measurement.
{"formula": "MnNbO4", "space_group": "C2/m", "property": "phonon spectrum", "method": {"name": "harmonic phonons by finite displacements in r²SCAN+U", "program": "The DFT code for the forces and phonopy 4.13 for the interpolation, with our own scripts for the force constants and sums", "known_error": "In our tests of r²SCAN on magnetic insulators, mostly with a U, the highest optical frequency at Γ, without any longitudinal shift, was typically 1% from the measured one and at worst 35% (17 crystals), and the entropy, which lacks the spins' part, up to 22% too low (4)."}, "notes": ["The force constants are from frozen waves at 6 distinct wavevectors, on a superlattice that is at least 7 Å across.", "The LO–TO splitting is from Born charges and ε∞ found by perturbation theory with PBEsol+U, on the crystal as relaxed in PBEsol+U, with a U of 3.9 eV on Mn, so the longitudinal modes and the highest frequency are less sure than the rest.", "The optical frequencies at Γ are without the shift of the longitudinal modes.", "The sums over the modes are given whether or not the crystal survives to each temperature, and leave out anharmonicity, thermal expansion and the spins' part.", "An instability between the calculated wavevectors could be missed, as could a weak one to a uniform strain.", "The Debye temperature is that of a Debye spectrum with the same mean frequency, and can lie far from the usual one, which rests on the sound waves.", "The dispersion's lines are in the reciprocal axes of the conventional cell, and run from Γ up to the wave that doubles the primitive cell. A point with * is interpolated, which is least sure for the lowest branches, and can make a real mode imaginary. At ζ = 0 the longitudinal modes have their shift for that direction. On a superlattice under 10 Å across, a low mode with * can be off by half or more, as one was in our test of HfVGe. Here the interpolation may well make the lowest modes too soft.", "Wavevectors q are in the reciprocal axes of the conventional cell.", "The remaining notes are on the crystal's structure and ground state.", "In our tests on oxides, the gap in r²SCAN with a U missed measured ones by 0.5 eV on average, and was about as often too wide as too narrow.", "r²SCAN+U can choose the wrong magnetic order, or give one to a crystal that really has none."], "caution": "Some of these results are doubtful; see the notes after them.", "structure": {"cell": {"a": 12.058, "b": 3.858, "c": 6.93, "beta": 106.65}, "sites": [["Mn", "4i", 0.2007, 0, 0.3075], ["Nb", "4i", 0.105, 0, 0.7319], ["O", "4i", 0.0584, 0, 0.3711], ["O", "4i", 0.1314, 0, 0.9955], ["O", "4i", 0.266, 0, 0.6647], ["O", "4i", 0.36, 0, 0.2982]], "relaxed_in": "r²SCAN+U (U = 1.7 eV on Mn)", "starting_structure": "a calculated one from the Alexandria database"}, "values": {"has_imaginary_modes": false, "highest_frequency_cm-1": 982, "optical_frequencies_at_gamma_cm-1": [96, 121, 154, 161, 184, 189, 190, 224, 231, 237, 245, 248, 273, 276, 285, 316, 343, 347, 379, 385, 438, 476, 478, 492, 508, 512, 516, 639, 651, 732, 745, 896, 899], "highest_longitudinal_frequency_at_gamma_cm-1": 976, "frequencies_at_zone_boundary_cm-1": {"q = (0, 0, 1/2)": [50, 54, 86, 109, 129, 138, 156, 187, 188, 203, 204, 222, 236, 243, 244, 272, 281, 283, 331, 354, 369, 387, 429, 455, 474, 489, 489, 510, 514, 514, 642, 649, 731, 760, 896, 982], "q = (1, 0, 0)": [62, 91, 100, 109, 162, 163, 178, 195, 197, 218, 229, 232, 236, 240, 261, 267, 270, 283, 285, 286, 304, 363, 387, 446, 478, 492, 492, 512, 556, 609, 639, 652, 746, 860, 884, 922], "q = (1, 0, 1/2)": [83, 89, 99, 116, 132, 155, 178, 199, 205, 222, 224, 228, 236, 242, 249, 271, 272, 280, 283, 295, 342, 351, 399, 442, 479, 489, 494, 514, 558, 587, 642, 650, 738, 803, 904, 950], "q = (1/2, 1/2, 0)": [98, 111, 122, 139, 150, 180, 185, 197, 209, 220, 241, 242, 252, 260, 280, 298, 316, 331, 337, 345, 357, 358, 369, 411, 435, 447, 474, 482, 570, 595, 671, 706, 767, 772, 896, 907], "q = (1/2, 1/2, 1/2)": [106, 123, 126, 140, 145, 147, 180, 209, 209, 236, 242, 246, 247, 261, 288, 299, 314, 319, 334, 343, 347, 363, 377, 407, 442, 448, 476, 479, 578, 586, 674, 695, 769, 771, 897, 912]}, "dispersion_cm-1": {"(ζ, 0, 0)": {"ζ = 0": [0, 0, 0, 96, 121, 154, 161, 184, 190, 192, 228, 231, 237, 246, 248, 273, 276, 285, 316, 347, 347, 379, 395, 438, 478, 492, 493, 512, 516, 584, 639, 651, 745, 853, 896, 899], "ζ = 1/2*": [42, 52, 99, 100, 137, 161, 176, 181, 193, 197, 229, 230, 235, 239, 251, 267, 275, 284, 301, 315, 344, 371, 384, 446, 477, 492, 493, 512, 535, 598, 639, 651, 745, 857, 886, 914], "ζ = 1": [62, 91, 100, 109, 162, 163, 178, 195, 197, 218, 229, 232, 236, 240, 261, 267, 270, 283, 285, 286, 304, 363, 387, 446, 478, 492, 492, 512, 556, 609, 639, 652, 746, 860, 884, 922]}, "(0, ζ, 0)": {"ζ = 0": [0, 0, 0, 96, 121, 154, 161, 184, 189, 196, 224, 237, 245, 247, 248, 273, 276, 294, 316, 343, 347, 379, 385, 438, 476, 478, 508, 512, 516, 605, 651, 718, 732, 745, 896, 899], "ζ = 1/2*": [106, 116, 122, 149, 153, 164, 182, 203, 208, 221, 225, 242, 247, 256, 287, 316, 321, 330, 333, 351, 353, 355, 362, 405, 442, 447, 464, 490, 572, 593, 670, 706, 767, 771, 897, 907], "ζ = 1": [62, 91, 100, 109, 162, 163, 178, 195, 197, 218, 229, 232, 236, 240, 261, 267, 270, 283, 285, 286, 304, 363, 387, 446, 478, 492, 492, 512, 556, 609, 639, 652, 746, 860, 884, 922]}, "(0, 0, ζ)": {"ζ = 0": [0, 0, 0, 96, 121, 154, 161, 184, 190, 191, 231, 237, 245, 248, 254, 273, 276, 285, 319, 347, 375, 379, 432, 438, 478, 485, 492, 508, 512, 516, 639, 651, 745, 750, 896, 976], "ζ = 1/4*": [33, 35, 81, 92, 116, 141, 163, 184, 190, 198, 226, 229, 237, 244, 248, 276, 276, 285, 325, 351, 368, 386, 428, 449, 476, 487, 491, 509, 513, 515, 640, 650, 736, 757, 896, 979], "ζ = 1/2": [50, 54, 86, 109, 129, 138, 156, 187, 188, 203, 204, 222, 236, 243, 244, 272, 281, 283, 331, 354, 369, 387, 429, 455, 474, 489, 489, 510, 514, 514, 642, 649, 731, 760, 896, 982]}}, "density_of_states": {"bin_width_cm-1": 50, "percent_of_modes": [0, 3, 10, 9, 14, 11, 11, 6, 6, 7, 3, 5, 1, 4, 2, 4, 1, 2, 3, 0]}, "mean_frequency_cm-1": 376, "mean_frequency_by_element_cm-1": {"Mn": 272, "Nb": 264, "O": 431}, "debye_temperature_of_the_mean_frequency_K": 722, "widest_gap_cm-1": 28, "branch_groups": [{"branches": 30, "range_cm-1": [0, 609], "kinetic_energy_percent": {"O": 62, "Mn": 20, "Nb": 19}}, {"branches": 4, "range_cm-1": [637, 860], "kinetic_energy_percent": {"O": 92}}, {"branches": 2, "range_cm-1": [883, 982], "kinetic_energy_percent": {"O": 91}}], "zero_point_energy_meV_per_atom": 70.0, "vibrational_free_energy_meV_per_atom": {"50 K": 70, "100 K": 69, "200 K": 61, "298 K": 45, "600 K": -37, "1000 K": -202}, "vibrational_entropy_J_per_K_mol_atoms": {"50 K": 0.9, "100 K": 4.0, "200 K": 11.7, "298 K": 18.4, "600 K": 33.2, "1000 K": 45.2}, "isochoric_heat_capacity_J_per_K_mol_atoms": {"50 K": 2.2, "100 K": 7.4, "200 K": 14.9, "298 K": 18.7, "600 K": 22.9, "1000 K": 24.2}, "isochoric_specific_heat_at_298_K_J_per_g_K": 0.53, "mean_on_site_force_constant_N_per_m": {"Mn": 294, "Nb": 569, "O": 225}, "rms_displacement_along_one_axis_at_298_K_Å": null, "rms_displacement_along_one_axis_at_0_K_Å": null, "rms_displacement_by_axis_at_298_K_Å": null}, "ground_state": {"method": "r²SCAN+U", "program": "dft", "energy_above_hull_meV_per_atom": 27, "magnetic_order": "antiferromagnetic"}, "notes_on_the_results": {"notes": ["No mode is imaginary at the wavevectors that were calculated. Between them the interpolation dips to 5i cm⁻¹ in a few modes, which is probably its own error.", "The zone's boundary is listed only where a wave doubles the cell. The softest mode there has 49% of its kinetic energy on Nb, 25% on Mn and 25% on O, and moves the atoms mostly along b.", "The displacements are unsettled and may be far off, and the sums at 50 to 200 K are less sure than the rest, since they rest on the longest waves, which the interpolation makes too soft.", "The forces are those of its calculated antiferromagnetic order at 0 K.", "The remaining notes are on the crystal's structure and ground state.", "Another structure of this formula, one built by analogy in space group Cmmm, lies 7 meV per atom below the crystal."]}, "run_times": {"this_property": ["r²SCAN+U single point, 97 runs (spin-polarised): from 64 s (24 atoms, 192 k-points) to 3.4 min (48 atoms, 96 k-points) on 16 vCPUs (AMD EPYC), summing to 3.6 h.", "PBEsol+U single point, 4 runs (24 atoms, spin-polarised): from 10 s (24 k-points, light settings) to 14 s (36 k-points) on 4 vCPUs (AMD EPYC), summing to 48 s.", "PBEsol+U single point, 2 runs (24 atoms, spin-polarised): 13 s (120 k-points) and 16 s (160 k-points) on 16 vCPUs (AMD EPYC).", "PBEsol+U search for the lowest filling of the orbitals, 2 runs (24 atoms, 10 k-points, spin-polarised, light settings): 8 to 11 s each on 4 vCPUs (AMD EPYC).", "PBEsol+U relaxation (24 atoms, 81 k-points, spin-polarised, 6 steps): 23 s on 16 vCPUs (AMD EPYC).", "PBEsol+U single point with band energies, 2 runs (24 atoms, 120 k-points, spin-polarised): 18 s (bands at 35 k-points) and 33 s (bands at 132 k-points) on 16 vCPUs (AMD EPYC).", "PBEsol+U DFPT permittivity and Born charges with their ground state (24 atoms, 80 k-points, further k-points of its own for the field's response, spin-polarised): 2.4 min on 16 vCPUs (AMD EPYC).", "phonopy, phonon spectrum and thermal properties from given force constants (12 atoms): 5 s on 4 vCPUs (AMD EPYC).", "phonopy, phonon density of states from given force constants (12 atoms): 2 s on 4 vCPUs (AMD EPYC).", "phonopy, phonon dispersion from given force constants (12 atoms): 2 s on 4 vCPUs (AMD EPYC).", "Together these used 59 vCPU-hours."]}}